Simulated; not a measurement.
{"material": "amorphous Ta₆₄Nb₂₇Si₉ oxide", "nominal_atomic_percent": {"Nb": 7.81, "O": 71.06, "Si": 2.6, "Ta": 18.52}, "how_its_cells_were_made": "The learned potential PET-MAD-S 1.6 cooled 6 melts of about 99 atoms (starting temperature 4200 to 4400 K) at 93 to 97 K/ps, with its pressure corrected to DFT's, to 45% of their starting temperature, and then to 300 K in a few ps. VASP, in r²SCAN+rVV10 without spin, then relaxed each glass's atoms and volume at 0 K. Springs kept the hot anions from pairing. So fast a quench leaves more disorder than a real glass has, and the composition may really crystallise or unmix.", "cell": "Number 3 of 6. One cell's values scatter about the glass's.", "atoms_in_the_cell": {"Nb": 7, "O": 71, "Si": 3, "Ta": 19}, "structure": {"method": "A learned potential's quench, last relaxed in r²SCAN+rVV10 by our DFT code.", "cubic_cell_side_angstrom": 11.166, "positions_angstrom": {"Nb": [[6.82, 2.66, 4.62], [0.33, 1.37, 1.4], [4.47, 4.4, 0.42], [8.64, 3.32, 9.11], [2.18, 2.27, 9.66], [5.91, 10.4, 5.66], [2.09, 6.92, 10.35]], "O": [[3.72, 9.74, 1.0], [3.43, 7.95, 9.44], [6.02, 9.71, 7.36], [10.49, 8.19, 1.71], [1.52, 7.34, 2.31], [5.5, 6.12, 1.1], [10.91, 6.64, 7.01], [4.91, 9.89, 9.62], [10.72, 3.87, 6.41], [7.2, 0.92, 0.97], [2.01, 4.85, 6.45], [1.75, 5.76, 8.94], [0.23, 0.39, 7.76], [8.46, 5.86, 1.11], [5.99, 10.33, 2.6], [7.42, 4.11, 7.83], [9.8, 1.89, 1.65], [2.3, 9.57, 3.55], [4.27, 7.85, 2.77], [1.76, 1.89, 6.1], [4.16, 2.59, 1.04], [6.97, 6.63, 2.94], [0.18, 7.5, 4.33], [3.6, 0.6, 3.01], [7.3, 0.9, 5.31], [9.18, 10.12, 0.33], [3.07, 5.93, 0.35], [1.53, 8.84, 10.96], [0.47, 10.67, 1.81], [7.07, 8.64, 0.96], [0.1, 6.91, 10.53], [2.97, 0.69, 10.53], [8.99, 7.57, 10.55], [1.3, 4.91, 3.81], [4.68, 9.48, 4.74], [9.59, 5.76, 3.5], [7.81, 2.83, 2.96], [7.76, 5.5, 9.94], [3.55, 2.24, 8.23], [8.75, 10.78, 3.02], [4.15, 7.72, 6.89], [1.63, 2.37, 2.35], [7.54, 2.3, 10.11], [5.94, 7.26, 9.91], [6.56, 7.1, 7.63], [2.19, 10.21, 8.68], [5.12, 4.68, 9.86], [7.43, 9.63, 4.92], [4.41, 0.56, 6.04], [9.27, 3.69, 11.07], [6.37, 3.77, 0.88], [3.59, 5.97, 4.83], [0.77, 9.05, 6.87], [3.19, 3.33, 4.64], [10.02, 1.22, 5.39], [9.55, 2.16, 8.08], [10.82, 9.5, 9.24], [0.59, 1.7, 10.77], [2.78, 3.67, 10.56], [8.77, 7.31, 5.58], [4.83, 5.22, 7.23], [11.04, 5.19, 1.17], [0.95, 3.05, 8.38], [5.38, 2.36, 3.52], [4.1, 4.64, 2.53], [5.44, 2.97, 5.98], [10.18, 4.85, 9.08], [10.62, 9.74, 4.38], [5.86, 6.48, 5.0], [7.63, 4.38, 5.09], [9.41, 9.74, 6.49]], "Si": [[2.44, 4.77, 4.92], [0.69, 10.07, 8.13], [4.65, 6.39, 6.12]], "Ta": [[3.16, 10.0, 10.33], [10.51, 8.21, 5.93], [0.44, 5.02, 7.64], [9.77, 5.65, 10.89], [7.66, 10.42, 1.58], [0.22, 6.08, 2.79], [0.65, 9.06, 2.95], [7.09, 6.91, 0.31], [11.14, 1.99, 6.76], [8.02, 6.08, 4.43], [7.88, 2.72, 1.01], [10.43, 8.79, 10.97], [9.02, 10.79, 4.96], [3.57, 2.44, 2.79], [3.72, 2.2, 6.38], [4.13, 9.9, 2.82], [5.03, 6.28, 3.1], [6.32, 5.45, 8.54], [5.17, 8.34, 8.45]]}}, "density": {"method": "The volume that VASP's r²SCAN+rVV10 gave after the learned potential's quench.", "known_error": "It was 4% from the measured density (root mean square) in 45 oxide glasses and dense films.", "g_per_cm3": 6.33}, "thermal_conductivity": {"method": "Calculated by the harmonic theory of Allen and Feldman, in r²SCAN+rVV10 without spin, by our plane-wave PAW DFT code. That relaxed the cell's atoms again at its volume, to 0.003 eV/Å, and found its force constants by perturbation theory, at 500 eV and Γ. They were interpolated to 4×4×4 wavevectors, with the long-ranged forces of the Born charges. A mode's diffusivity sums its couplings to the others by the heat flux, and we gave that sum's delta function a Gaussian's standard deviation of 1.2 meV, which is four spacings of the lower half of the modes. The modes have Bose–Einstein statistics, and the structure is frozen at every temperature. Anharmonicity, the long free paths of sound waves, any electrons' heat and a film's interfaces are left out.", "known_error": "It usually reads low, and it failed its check on films. For about 55 bulk oxide glasses at room temperature, it gave a median 0.8 of the measured value, and 0.65 to 1.1 for eight in ten. About a quarter of those were measured as diffusivities, which we multiplied by our own heat capacities. For 19 oxide and nitride films the median was 0.8 too, but that range was 0.5 to 1.6, and it predicted the changes between one laboratory's films no better than assuming none. In–Zn and In–Ga–Zn oxides read 0.45 to 0.75, and no oxide of Hf or Zr could be checked. Other temperatures are nearly unchecked, and the cold values can be much lower still, as Si₃N₄'s was at 100 K.", "at_300_k_w_per_m_k": 0.714, "along_x_y_and_z_at_300_k_w_per_m_k": [0.755, 0.673, 0.715], "by_temperature_w_per_m_k": {"100 K": 0.37, "150 K": 0.498, "200 K": 0.592, "250 K": 0.662, "300 K": 0.714, "400 K": 0.785, "500 K": 0.828, "600 K": 0.854}}, "dielectric_response": {"method": "Perturbation theory in r²SCAN+rVV10 by our DFT code, on a shifted 2×2×2 mesh, with the ions' part from the harmonic modes at Γ. One soft mode can dominate that part in a cell.", "known_error": "These weren't themselves checked against measurements. In 356 oxide cells both constants were a median 2% above those of a method in VASP, whose static constant erred by about 25% against measured oxides. That one was 1.6 to 1.8 times too high for five of nine films with much La or Zr, and only 0.4 to 0.6 of the four highest measured constants, those of Nb₂O₅, SrTa₂O₆, LaLuO₃ and a bismuth borate.", "electronic_dielectric_constant": 4.24, "static_dielectric_constant": 22.3, "mean_born_charges_e": {"Nb": 5.94, "O": -2.46, "Si": 4.07, "Ta": 6.34}}, "run_times": ["r²SCAN+rVV10 relaxation, perturbation theory with a field and Allen–Feldman sums in our DFT code (100 atoms): 552 s on 16 vCPUs (AMD EPYC)."]}